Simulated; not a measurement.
{"title": "A matched pair for the selective deposition of HfO₂: HfCp(OMe)₃, with aniline as the inhibitor, on Cu(111) and on HfO₂", "precursor": "HfCp(OMe)₃ [(cyclopentadienyl)trimethoxohafnium]", "inhibitor": "aniline", "co-reactant": "H₂O [water]", "series": ["Selective deposition: each precursor, after aniline, on two surfaces. The first is bare Cu(111), and the second is amorphous HfO₂ with 6.7 OH per nm²", "Selective deposition: HfCp(OMe)₃ [(cyclopentadienyl)trimethoxohafnium], after each inhibitor, on two surfaces. The first is bare Cu(111), and the second is amorphous HfO₂ with 6.7 OH per nm²"], "method": "Plane-wave PAW DFT, on periodic slabs. Learned potentials quenched any glass and proposed the poses and paths, and r²SCAN+rVV10 refined the lowest, so it gives the structures, bond lengths and charges. The other functionals' energies are single points on those structures, with hybrids only where the slab has a gap. A lower pose or path may exist, and only a few sorts of first reaction were searched. On a layer those were up to three sorts at what is left of the surface, and one attack on the inhibitor.", "known_errors": "Such calculations failed our test of whether they predict a measured selectivity. A kinetic rule, which we fixed beforehand, turned their energies into a call of growth on one surface, on the other, or with no selectivity. It was right for 22 of 50 published cases (44%), where always saying “no selectivity” is right for 25. Of the 25 selective cases it got 6 and had 3 backwards, and it called 9 of the other 25 selective. Where all the functionals agreed it was right for 19 of 38. On 24 further cases it got 11, as does that same guess. This tests the slabs, the energies and that rule together, and says nothing of any one energy's accuracy. The simpler comparisons of rates that are given here weren't tested themselves, and neither they nor the methods' agreement should be read as a forecast of whether or where a film grows. Each surface is one small, ideal patch, which is taken to stay as it is. A rate is that of the most reactive site that was found, however scarce, so a face with few such sites can seem as reactive as one with many. Steps, grain boundaries, dirt, later reactions, the precursor's decomposition in the gas and the growth of nuclei are left out, so a ratio of first steps' rates isn't a film's selectivity. This method's transition states missed our check against measurements: r²SCAN+rVV10 put 18 of 19, mostly of small molecules on silicon and metals, lower against the gas than experiments do, and was off by 0.38 eV on average (76% of their mean size, or 3.7 decades in a rate at 250 °C), and rev-vdW-DF2 by 0.30 eV (59%). A second check judged r²SCAN+rVV10's mean errors by pass marks that we fixed beforehand. Its measurements are mostly of small molecules, and its desorptions mostly of weakly bound ones, near 200 K. The 55 free-energy barriers to desorption from metals were 22% off, mostly too high, which passes, but is no better than guessing one value for all (rev-vdW-DF2 was 30% off, mostly too low, and misses). Without Au and Ag r²SCAN+rVV10's error is 32%, which would miss. The 31 on bare oxides and graphite were 18% off, which passes (rev-vdW-DF2 was 29% off, and misses). The 20 prefactors of desorption were 1.5 decades off, mostly too high, which only just passes, but is no better than guessing one value for all. The 16 free-energy barriers to a first reaction on metals were 26% off, mostly too low, which misses (rev-vdW-DF2 was 26% off, mostly too low, and misses). The 14 free-energy barriers to a layer's decomposition on metals were 51% off, mostly too high, which misses, and is no better than guessing one value for all (rev-vdW-DF2 was 50% off, and misses). The worst was four times too high, in a perfect layer that left its fragments no free site, and 3 more layers gave no value. The 10 chances that a precursor reacts at a collision were 4.2 decades off, too high in 8, which misses, and is no better than guessing one value for all (rev-vdW-DF2 was 4.0 decades off, too high in 8, and misses). About half of those references are our estimates from the dose that saturates a face, whereas the calculation is for its best site. The 12 chances that H₂ or CH₄ reacts at a collision with a metal were 1.6 decades off, too high in 12, which passes (rev-vdW-DF2 was 1.0 decades off, too high in 10, and passes). The 43 full layers' densities were 27% off, which misses. On metals the outcome was right for 42 of 43 molecules that react on heating, and 18 of 27 that leave whole, which misses. Another 5 of its slowest cases hadn't ended. No rate was checked for a precursor of Mo, Ru or Hf, on a native oxide, or for any precursor on a layer.", "definitions": "Energies are electronic ones, in eV, with no zero-point term. A binding energy, a top and a reaction energy count from the surface and the molecule apart, and are negative where they lie lower. A reaction's top is its highest saddle, or what stands in for one, and its products may lie higher still. Its barrier is that top above the whole molecule's bound state, as it's given. No barrier was searched between that state and the gas or a path's start, so the desorption barrier is taken as the binding's size. A reaction's values are those of the site where its path was followed, and its product may lie lower at another. A table of the fastest reaction's rates takes each method's own fastest at each temperature. But on a layer each reaction's way in from the gas was followed too, and gives the top where it's the harder step. A layer's loss counts from the intact layer, with any co-reactant apart. It's that of one of the better-held molecules, so a weaker one may go sooner, and the last ones later. A method that has no value for it is given r²SCAN+rVV10's in the fates. Those and the uptakes are a freshly dosed layer's, before any co-reactant. A star marks what is bound to the surface, and ·H a molecule or ligand that has taken up a hydrogen.", "rates": {"about": "Rates are by transition-state theory, from each named method's energies on r²SCAN+rVV10's structures, with a value for each temperature. The spread is the range of the methods' logarithms. rev-vdW-DF2 and optB88-vdW are close kin, so their agreement shows little. Gases are ideal, with their translation, rigid rotation, symmetry number and spin. Calculated vibrations are r²SCAN+rVV10's harmonic ones, of the whole molecule and of the surface's light atoms that it engages. A small imaginary one counts as real, and any under 50 cm⁻¹ is raised to that. Estimated vibrations come from a rule of ours, which turns a gas's rigid motions into soft vibrations and is fitted to calculated ones, so their prefactors are only typical ones. On 919 calculated states, most of them outside that fit, it misses the free energy's thermal part by 12% on average (about 13-fold in a rate at 280 °C), and by far more with bulky ligands, so it's shifted to match a like calculated state where there is one. For a bulky precursor that is bonded or reacting on an insulator's layer, that shift instead comes from fits of ours to how tightly its structure is held, made on about 4,000 calculated states. With each face left out in turn, they miss those states' thermal part by 5% on average (about threefold in a rate at 250 °C). They're less sure in the most crowded states, and at a top that is no saddle. On a conductor's layer the same fits are used, and are less sure, since they were made on insulators. They're corrected there by half of their mean miss on the clean face, for that precursor or else for others. Every site is taken to cover 0.2 nm², to match the calculated one, to ignore its neighbours and to trap each molecule that strikes it while it's empty. Desorption follows from that by detailed balance. “At once” marks a constant over kT/h, about 10¹³ s⁻¹, where this theory fails and no spread is given. A reaction's rate is how fast an unreacted site is converted for good, if that were its only reaction. A product can fall back until its by-product leaves, or until a further step uses it up, which is assumed to take a second. Only the time that a site spends unreacted is counted, so a rate can exceed that step's. A layer's group that leaves as a molecule counts as lost only once it's in the gas. An H atom that splits off an arriving molecule on a metal is assumed not to return. The rate includes the wait for a molecule, so it can't exceed the collisions, and methods that all reach that limit may still differ on the barrier. Tunnelling, other conformers and a weakly bound molecule's free gliding are left out, so the spread isn't the whole error. These are single steps on an ideal face, and not rates of growth.", "celsius": [150, 250, 350], "pressures_Pa": {"precursor": 10, "inhibitor": 100, "co-reactant": 100}}, "surfaces": {"Cu(111)": {"is": "bare Cu(111)", "work_function_eV": {"r²SCAN+rVV10": 4.93}}, "HfO₂": {"is": "amorphous HfO₂ with 6.7 OH per nm²", "note": "This is one patch of 1.2 nm² of one glass, whose sites differ from each other and from other patches'.", "slab's_band_edges_from_the_vacuum_eV": {"r²SCAN+rVV10": {"highest_filled": -5.69, "lowest_empty": -1.4}, "HSE06-D3(BJ)": {"highest_filled": -6.39, "lowest_empty": -1.07}}}}, "precursor_on_the_clean_surfaces": {"Cu(111)": {"cell": "0.88 nm², 64 atoms before the gas, 4×4 k-points and 540 eV", "whole_molecule": {"held_by": "2 bonds between its Hf and the face's Cu and 2 bonds between its O and the face's Cu", "shortest_distances_Å": {"its Hf to the face's Cu": 2.89, "its O to the face's Cu": 2.01}, "its_most_stretched_bond": "Hf–O, by 8%", "bader_charge_of_the_bound_molecule_e": -0.11, "binding_energy_eV": {"r²SCAN+rVV10": -1.34, "rev-vdW-DF2": -0.82, "optB88-vdW": -1.05, "spread": "0.52 eV (39%)"}, "vibrations": "calculated", "desorption": {"log10_prefactor_per_second_at_250_C": 20.2, "log10_rate_constant_per_second": {"r²SCAN+rVV10": [5.1, 8.0, 10.0], "rev-vdW-DF2": [11.3, 13.0, "at once"], "optB88-vdW": [8.6, 10.8, 12.3], "spread": [6.2, 5.0, null]}}}, "fastest_reaction_by_r²SCAN+rVV10_at_250_C": {"equation": "HfCp(OMe)₃ → Hf(OMe)₃* + C₅H₅*", "doubts": ["Some of these results are doubtful; see the notes after them."], "sort": "scission of its Hf–C₅H₅ bond", "lengths_at_its_top_Å": {"Hf–C, parting": 3.68}, "bader_charge_of_the_gas's_atoms_at_its_end_e": 0.06, "reaction_energy_eV": {"r²SCAN+rVV10": -1.65, "rev-vdW-DF2": -1.14, "optB88-vdW": -1.29, "spread": "0.51 eV (31%)"}, "vibrations": "calculated", "log10_prefactor_per_second_at_250_C": 12.6, "notes_on_the_results": {"doubts": ["On its path the molecule comes near its periodic image, so the values include that contact."]}}, "other_reactions": [{"equation": "HfCp(OMe)₃ → Hf(C₅H₅)(OMe)₂* + OMe*", "doubts": ["Some of these results are doubtful; see the notes after them."], "r²SCAN+rVV10": {"reaction_energy_eV": -1.08}, "notes_on_the_results": {"doubts": ["At 250 °C its product mostly falls back.", "On its path the molecule comes near its periodic image, so the values include that contact.", "Its reaction energy is that of a lower form of the product, to which no way was calculated."]}}, {"equation": "HfCp(OMe)₃ → C₈H₁₃HfO₃* + H*, by C–H scission", "doubts": ["Some of these results are doubtful; see the notes after them."], "r²SCAN+rVV10": {"reaction_energy_eV": -1.22}, "notes_on_the_results": {"doubts": ["On its path the molecule comes near its periodic image, so the values include that contact.", "Its reaction energy is that of a lower form of the product, to which no way was calculated."]}}]}, "HfO₂": {"whole_molecule": {"held_by": "2 bonds between its O and the face's Hf, 2 bonds between its Hf and the face's O and 2 hydrogen bonds between its O and the face's H", "shortest_distances_Å": {"its O to the face's Hf": 2.15, "its Hf to the face's O": 2.15, "its O to the face's H": 1.72}, "its_most_stretched_bond": "Hf–O, by 13%", "bader_charge_of_the_bound_molecule_e": 0.02, "binding_energy_eV": {"r²SCAN+rVV10": -2.9, "rev-vdW-DF2": -2.28, "optB88-vdW": -2.66, "HSE06-D3(BJ)": -2.79, "ωB97M-V": -3.03, "spread": "0.75 eV (26%)"}, "vibrations": "calculated", "desorption": {"log10_prefactor_per_second_at_250_C": 24.8, "log10_rate_constant_per_second": {"r²SCAN+rVV10": [-8.3, -2.0, 2.3], "rev-vdW-DF2": [-0.9, 4.0, 7.3], "optB88-vdW": [-5.4, 0.3, 4.3], "HSE06-D3(BJ)": [-6.9, -0.8, 3.3], "ωB97M-V": [-9.8, -3.2]}}}, "fastest_reaction_by_r²SCAN+rVV10_at_250_C": {"equation": "O–H* + HfCp(OMe)₃ → O–Hf(C₅H₅)(OMe)₂* + MeOH", "sort": "exchange of its OMe with the face's O–H", "lengths_at_its_top_Å": {"O–H, parting": 1.33, "H–O, forming": 1.14, "Hf–O, forming": 2.13}, "reaction_energy_with_the_by_product_in_the_gas_eV": {"r²SCAN+rVV10": -1.42, "rev-vdW-DF2": -1.11, "optB88-vdW": -1.35}, "the_same_with_the_product_settled_to_a_lower_form_which_the_rates_do_not_use_eV": {"r²SCAN+rVV10": -1.6, "rev-vdW-DF2": -1.27, "optB88-vdW": -1.51, "HSE06-D3(BJ)": -1.71, "ωB97M-V": -1.67, "spread": "0.44 eV (27%)"}, "vibrations": "calculated", "log10_prefactor_per_second_at_250_C": 13.7, "notes_on_the_results": {"doubts": ["A neighbouring proton served, and at the path's end its group hasn't got the reacting group's own in return."]}}, "other_reactions": [{"equation": "O–H* + HfCp(OMe)₃ → O–Hf(OMe)₃* + CpH", "r²SCAN+rVV10": {"reaction_energy_with_the_by_product_in_the_gas_eV": -1.61, "the_same_with_the_product_settled_to_a_lower_form_which_the_rates_do_not_use_eV": -1.75}}, {"equation": "HfCp(OMe)₃ → Hf(C₅H₅)(OMe)₂* + OMe*", "r²SCAN+rVV10": {"reaction_energy_eV": -2.4}, "notes_on_the_results": {"doubts": ["At 250 °C its product mostly falls back.", "A path with a saddle 0.42 eV lower was passed over, for its poorer product or its other stages."]}}]}}, "inhibitor_on_the_clean_surfaces": {"Cu(111)": {"cell": "0.88 nm², 64 atoms before the gas, 4×4 k-points and 510 eV", "whole_molecule": {"held_by": "1 bond between its N and the face's Cu", "shortest_distances_Å": {"its N to the face's Cu": 2.21}, "bader_charge_of_the_bound_molecule_e": 0.06, "binding_energy_eV": {"r²SCAN+rVV10": -1.18, "rev-vdW-DF2": -0.86, "optB88-vdW": -0.96, "spread": "0.32 eV (27%)"}, "vibrations": "calculated", "desorption": {"log10_prefactor_per_second_at_250_C": 17.2, "log10_rate_constant_per_second": {"r²SCAN+rVV10": [4.3, 6.8, 8.4], "rev-vdW-DF2": [8.1, 9.8, 11.0], "optB88-vdW": [6.9, 8.9, 10.2], "spread": [3.8, 3.0, 2.6]}}}, "fastest_reaction_by_r²SCAN+rVV10_at_250_C": {"equation": "aniline → NHPh* + H*, by N–H scission", "doubts": ["Some of these results are doubtful; see the notes after them."], "sort": "scission of its N–H bond", "lengths_at_its_top_Å": {"N–H, parting": 1.62}, "bader_charge_of_the_gas's_atoms_at_its_end_e": -0.78, "reaction_energy_eV": {"r²SCAN+rVV10": -0.78, "rev-vdW-DF2": -0.26, "optB88-vdW": -0.29, "spread": "0.52 eV (67%)"}, "vibrations": "calculated", "notes_on_the_results": {"doubts": ["By r²SCAN+rVV10 at 250 °C its H could return within a second, so its rate holds only if that H is carried off.", "Its reaction energy is that of a lower form of the product, to which no way was calculated."]}}, "other_reactions": [{"equation": "aniline → C₆H₆N* + H*, by C–H scission", "r²SCAN+rVV10": {"reaction_energy_eV": -0.48}}]}, "HfO₂": {"whole_molecule": {"held_by": "1 bond between its N and the face's Hf and 1 hydrogen bond between its H and the face's O", "shortest_distances_Å": {"its N to the face's Hf": 2.45, "its H to the face's O": 1.93}, "bader_charge_of_the_bound_molecule_e": 0.05, "binding_energy_eV": {"r²SCAN+rVV10": -1.4, "rev-vdW-DF2": -1.18, "optB88-vdW": -1.42, "HSE06-D3(BJ)": -1.54}, "vibrations": "calculated", "desorption": {"log10_prefactor_per_second_at_250_C": 18.3, "log10_rate_constant_per_second": {"r²SCAN+rVV10": [3.1, 6.0, 8.0], "rev-vdW-DF2": [5.7, 8.1, 9.7], "optB88-vdW": [2.8, 5.8, 7.8], "HSE06-D3(BJ)": [1.4, 4.7, 6.9], "ωB97M-V": [1.9, 5.1, 7.2], "spread": [4.3, 3.4, 2.8]}}}, "fastest_reaction_by_r²SCAN+rVV10_at_250_C": {"equation": "OH* + aniline → NHPh* + H₂O", "sort": "condensation of its N–H with the face's O–H group", "lengths_at_its_top_Å": {"N–H, parting": 1.44, "H–O, forming": 1.11, "Hf–N, forming": 2.28}, "reaction_energy_with_the_by_product_in_the_gas_eV": {"r²SCAN+rVV10": 0.28, "rev-vdW-DF2": 0.39, "optB88-vdW": 0.29, "HSE06-D3(BJ)": 0.1, "ωB97M-V": 0.25, "spread": "0.29 eV (104%)"}, "desorption_barrier_of_the_by_product_eV": {"r²SCAN+rVV10": 0.63, "rev-vdW-DF2": 0.58, "optB88-vdW": 0.65, "HSE06-D3(BJ)": 0.58, "ωB97M-V": 0.6, "spread": "0.07 eV (11%)"}, "vibrations": "calculated", "log10_prefactor_per_second_at_250_C": 13.2}, "other_reactions": [{"equation": "aniline → aniline*, which only swaps a proton with the face", "doubts": ["Some of these results are doubtful; see the notes after them."], "r²SCAN+rVV10": {"reaction_energy_eV": -1.37}, "notes_on_the_results": {"doubts": ["At 250 °C its product mostly falls back.", "Its saddle is very loose, or another motion's.", "Bonds other than its own changed too, and the energies include that.", "Its product is the whole molecule again, so its energy is no scission's, and its rate is only that of the swap."]}}]}}, "inhibitor_layers": {"Cu(111)": {"form": "a layer of C₆H₆N from aniline, held by N–Cu bonds (aniline → C₆H₆N* + ½ H₂)", "height_Å": 6.4, "bonds_to_the_face": {"N–Cu": {"for_each_molecule": 2.0, "mean_Å": 2.04}}, "share_of_the_face_hidden_from_above": 1.0, "widest_opening_from_above_Å": 0.1, "widest_opening_with_one_missing_Å": 1.8, "energy_of_adding_the_first_eV": {"r²SCAN+rVV10": -0.46, "rev-vdW-DF2": -0.1, "optB88-vdW": -0.18, "spread": "0.36 eV (78%)"}, "loss_by_H₂O": {"equation": "C₆H₆N* + H₂O → aniline + OH*", "doubts": ["Some of these results are doubtful; see the notes after them."], "reaction_energy_with_the_by_product_in_the_gas_eV": {"r²SCAN+rVV10": 0.24, "rev-vdW-DF2": 0.18, "optB88-vdW": 0.34, "spread": "0.16 eV (67%)"}, "the_same_with_the_product_settled_to_a_lower_form_which_the_rates_do_not_use_eV": {"r²SCAN+rVV10": 0.1, "rev-vdW-DF2": 0.03, "optB88-vdW": 0.17, "spread": "0.14 eV (140%)"}, "vibrations": "calculated", "log10_rate_per_molecule_per_second": {"r²SCAN+rVV10": [0.7, 0.9, 1.0], "rev-vdW-DF2": [-0.9, -0.4, 0.0], "optB88-vdW": [-0.5, 0.0, 0.3], "spread": [1.6, 1.0]}, "notes_on_the_results": {"doubts": ["The layer is crowded, in that its weakest molecule gains 0.6 eV less than a lone one in r²SCAN+rVV10. Any one molecule's loss can relieve that, so a fast loss may only thin the layer."]}}, "notes_on_the_results": {"doubts": ["At 200 °C, with the inhibitor at 100 Pa and what it gives off at 0.1 Pa, this layer's free energy is about 1.2 eV a cell above that of the clean face, by r²SCAN+rVV10 and a lone molecule's thermal terms. So it would fill only with more of the inhibitor, or less of that gas."]}}, "HfO₂": {"form": "a layer of C₆H₆N from aniline, held by N–Hf bonds, in place of some of the face's OH (aniline + OH* → C₆H₆N* + H₂O)", "molecules_in_the_cell": 5, "molecules_per_nm2": 4.2, "height_Å": 4.2, "bonds_to_the_face": {"N–Hf": {"for_each_molecule": 1.6, "mean_Å": 2.26}}, "share_of_the_face_hidden_from_above": 0.95, "widest_opening_from_above_Å": 1.2, "widest_opening_with_one_missing_Å": 2.3, "face's_protons_left_in_the_cell": {"O–H": 3}, "energy_of_adding_the_first_eV": {"r²SCAN+rVV10": 0.23, "rev-vdW-DF2": 0.34, "optB88-vdW": 0.24, "HSE06-D3(BJ)": 0.04, "ωB97M-V": 0.19, "spread": "0.30 eV (130%)"}, "loss_by_heat": {"equation": "C₆H₆N* + H* → aniline", "doubts": ["Some of these results are doubtful; see the notes after them."], "reaction_energy_with_the_by_product_in_the_gas_eV": {"r²SCAN+rVV10": 1.11, "rev-vdW-DF2": 0.84, "optB88-vdW": 1.06, "HSE06-D3(BJ)": 1.26, "ωB97M-V": 1.13, "spread": "0.42 eV (38%)"}, "vibrations": "calculated and estimated", "log10_rate_per_molecule_per_second": {"r²SCAN+rVV10": [4.8, 6.9], "rev-vdW-DF2": [4.3, 6.7, 8.0], "optB88-vdW": [0.9, 4.2, 6.4], "HSE06-D3(BJ)": [0.2, 3.6, 5.9], "ωB97M-V": [0.3, 3.7, 6.0]}, "notes_on_the_results": {"doubts": ["A stretch of its way has no located saddle, and a higher one may lie there.", "Its top has no imaginary vibration among the atoms that were moved, so it's very flat, or needs more of the face to move.", "The layer is crowded, in that its weakest molecule gains 0.5 eV less than a lone one in r²SCAN+rVV10. Any one molecule's loss can relieve that, so a fast loss may only thin the layer."]}}, "loss_by_H₂O": {"equation": "C₆H₆N* + H₂O → aniline + OH*", "doubts": ["Some of these results are doubtful; see the notes after them."], "reaction_energy_with_the_by_product_in_the_gas_eV": {"r²SCAN+rVV10": -0.2, "rev-vdW-DF2": -0.23, "optB88-vdW": -0.03, "HSE06-D3(BJ)": 0.04, "ωB97M-V": -0.04, "spread": "0.27 eV (135%)"}, "vibrations": "calculated", "log10_rate_per_molecule_per_second": {"r²SCAN+rVV10": [4.2, 4.4, 4.0], "rev-vdW-DF2": [3.8, 3.4, 3.1], "optB88-vdW": [4.4, 4.0, 3.7], "HSE06-D3(BJ)": [3.1, 2.9, 2.7], "ωB97M-V": [3.3, 3.4, 3.1]}, "notes_on_the_results": {"doubts": ["A stretch of its way has no located saddle, and a higher one may lie there.", "One of its bonds parts where no saddle was located, so its saddle is that of another stage.", "The layer is crowded, in that its weakest molecule gains 0.5 eV less than a lone one in r²SCAN+rVV10. Any one molecule's loss can relieve that, so a fast loss may only thin the layer."]}}, "notes_on_the_results": {"doubts": ["At 200 °C, with the inhibitor at 100 Pa and what it gives off at 0.1 Pa, this layer's free energy is about 1.2 eV a cell above that of the clean face, by r²SCAN+rVV10 and a lone molecule's thermal terms. So it would fill only with more of the inhibitor, or less of that gas."]}}}, "precursor_on_a_full_layer": {"Cu(111)": {"note": "These take the layer as given, though r²SCAN+rVV10 doesn't show it to stay at 350 °C.", "cell": "1.48 nm², with 212 atoms in the slab and its layer, 2×2 k-points and a cutoff of 540 eV", "not_searched": ["The clean face's reaction HfCp(OMe)₃ → C₈H₁₃HfO₃* + H*, by C–H scission wasn't searched here.", "The products of scission of its Hf–C₅H₅ bond didn't keep their bonds as DFT relaxed them."], "whole_molecule": {"held_by": "no bond or hydrogen bond, going by distances", "shortest_distances_Å": {"its H to an inhibitor's H": 2.23}, "height_of_its_Hf_above_the_undisturbed_layer's_highest_heavy_atom_Å": 3.9, "bader_charge_of_the_bound_molecule_e": -0.01, "binding_energy_eV": {"r²SCAN+rVV10": -0.53, "rev-vdW-DF2": -0.46, "optB88-vdW": -0.69, "spread": "0.23 eV (43%)"}, "vibrations": "estimated", "desorption": {"log10_rate_constant_per_second": {"r²SCAN+rVV10": ["at once", "at once", "at once"], "rev-vdW-DF2": ["at once", "at once", "at once"], "optB88-vdW": [11.5, 12.8, "at once"]}}}}, "HfO₂": {"note": "These take the layer as given, though r²SCAN+rVV10 doesn't show it to stay at 150 or 250 or 350 °C.", "not_searched": ["The clean face's reaction HfCp(OMe)₃ → Hf(C₅H₅)(OMe)₂* + OMe* wasn't searched here."], "whole_molecule": {"held_by": "no bond or hydrogen bond, going by distances", "shortest_distances_Å": {"its Hf to an inhibitor's H": 3.27}, "height_of_its_Hf_above_the_undisturbed_layer's_highest_heavy_atom_Å": 1.4, "bader_charge_of_the_bound_molecule_e": -0.02, "binding_energy_eV": {"r²SCAN+rVV10": -0.73, "rev-vdW-DF2": -0.58, "optB88-vdW": -0.85, "HSE06-D3(BJ)": -0.74, "ωB97M-V": -0.82, "spread": "0.27 eV (37%)"}, "vibrations": "estimated", "desorption": {"log10_prefactor_per_second_at_250_C": 18.3, "log10_rate_constant_per_second": {"r²SCAN+rVV10": [11.0, 12.4, "at once"], "rev-vdW-DF2": [12.7, "at once", "at once"], "optB88-vdW": [9.6, 11.3, 12.4], "HSE06-D3(BJ)": [10.9, 12.3, "at once"], "ωB97M-V": [9.9, 11.6, 12.6], "spread": [3.1, null, null]}}}, "fastest_reaction_by_r²SCAN+rVV10_at_250_C": {"equation": "[C₆H₆N]* + HfCp(OMe)₃ → OMe* + [C₆H₆N]Hf(C₅H₅)(OMe)₂, where the inhibitor's group is in square brackets", "sort": "an attack at the N that anchors the inhibitor, with a ligand going to the face's Hf", "lengths_at_its_top_Å": {"Hf–O, parting": 2.11, "Hf–N, forming": 3.06, "O–Hf, forming": 2.53}, "reaction_energy_with_the_by_product_in_the_gas_eV": {"r²SCAN+rVV10": -0.05, "rev-vdW-DF2": -0.06, "optB88-vdW": 0.01, "HSE06-D3(BJ)": 0.03, "ωB97M-V": 0.01, "spread": "0.09 eV"}, "desorption_barrier_of_the_by_product_eV": {"r²SCAN+rVV10": 0.75, "rev-vdW-DF2": 0.65, "optB88-vdW": 0.96, "HSE06-D3(BJ)": 0.85, "ωB97M-V": 0.86, "spread": "0.31 eV (41%)"}, "vibrations": "calculated and estimated", "log10_prefactor_per_second_at_250_C": 7.5}, "other_reactions": [{"equation": "O–H* + HfCp(OMe)₃ → O–Hf(C₅H₅)(OMe)₂* + MeOH", "doubts": ["Some of these results are doubtful; see the notes after them."], "r²SCAN+rVV10": {"reaction_energy_with_the_by_product_in_the_gas_eV": 1.4}, "notes_on_the_results": {"doubts": ["Its saddle wasn't followed down to the reactants and the products.", "The search drew one of the face's own O atoms 2.9 Å up, and the energies include that. No barrier to that was calculated.", "The search drew one of the face's own O atoms 2.8 Å up in the products, and the energies include that. No barrier to that was calculated.", "Other bonds changed too, or an inhibitor was pushed up, and the energies include that."]}}]}}, "precursor_on_a_layer_with_one_molecule_missing": {"Cu(111)": {"note": "These take the layer as given, though r²SCAN+rVV10 doesn't show it to stay at 350 °C.", "cell": "1.48 nm², with 199 atoms in the slab and its layer, 2×2 k-points and a cutoff of 540 eV", "not_searched": ["The clean face's reaction HfCp(OMe)₃ → C₈H₁₃HfO₃* + H*, by C–H scission wasn't searched here."], "whole_molecule": {"held_by": "no bond or hydrogen bond, going by distances", "shortest_distances_Å": {"its Hf to an inhibitor's H": 3.13}, "height_of_its_Hf_above_the_undisturbed_layer's_highest_heavy_atom_Å": 3.6, "bader_charge_of_the_bound_molecule_e": -0.01, "binding_energy_eV": {"r²SCAN+rVV10": -0.63, "rev-vdW-DF2": -0.5, "optB88-vdW": -0.73, "spread": "0.23 eV (37%)"}, "vibrations": "estimated", "desorption": {"log10_rate_constant_per_second": {"r²SCAN+rVV10": [12.2, "at once", "at once"], "rev-vdW-DF2": ["at once", "at once", "at once"], "optB88-vdW": [10.9, 12.3, "at once"]}}}, "other_reactions": [{"equation": "[C₆H₅N]H* + HfCp(OMe)₃ → [C₆H₅N]Hf(C₅H₅)(OMe)₂* + MeOH, where the inhibitor's group is in square brackets", "r²SCAN+rVV10": {"reaction_energy_with_the_by_product_in_the_gas_eV": 2.52}}]}, "HfO₂": {"note": "These take the layer as given, though r²SCAN+rVV10 doesn't show it to stay at 150 or 250 or 350 °C.", "doubts": ["Some of these results are doubtful; see the notes after them."], "not_searched": ["The clean face's reaction HfCp(OMe)₃ → Hf(C₅H₅)(OMe)₂* + OMe* wasn't searched here."], "whole_molecule": {"held_by": "no bond or hydrogen bond, going by distances", "shortest_distances_Å": {"its Hf to an inhibitor's H": 3.03}, "height_of_its_Hf_above_the_undisturbed_layer's_highest_heavy_atom_Å": 0.0, "bader_charge_of_the_bound_molecule_e": -0.01, "binding_energy_eV": {"r²SCAN+rVV10": -0.98, "rev-vdW-DF2": -0.82, "optB88-vdW": -1.21, "HSE06-D3(BJ)": -1.07, "ωB97M-V": -1.13, "spread": "0.39 eV (40%)"}, "vibrations": "estimated", "desorption": {"log10_prefactor_per_second_at_250_C": 18.3, "log10_rate_constant_per_second": {"r²SCAN+rVV10": [7.9, 9.9, 11.3], "rev-vdW-DF2": [9.9, 11.6, 12.6], "optB88-vdW": [5.2, 7.7, 9.4], "HSE06-D3(BJ)": [6.9, 9.1, 10.6], "ωB97M-V": [6.1, 8.5, 10.1], "spread": [4.7, 3.9, 3.2]}}}, "other_reactions": [{"doubts": ["Its way in between the inhibitors wasn't followed all the way from the gas, and may have a higher point.", "Some of these results are doubtful; see the notes after them."], "r²SCAN+rVV10": {"reaction_energy_with_the_by_product_in_the_gas_eV": -0.59}, "notes_on_the_results": {"doubts": ["Other bonds changed too, or an inhibitor was pushed up, and the energies include that."]}}], "notes_on_the_results": {"doubts": ["The whole precursor also has a lower state between the inhibitors. In r²SCAN+rVV10 it lies at -1.62 eV from the gas, and a held structure on that way in at -0.38. The rates don't wait in it, and so may be too high where it's cool."]}}}, "comparison": {"about": "These are calculated steps on ideal slabs, and no forecast of whether or where a film grows, even where the methods agree. A rule that we built on such steps called 22 of 50 published cases of selective deposition rightly (44%), where always saying “no selectivity” gets 25. What follows comes from the same states as the rates above. The precursor's uptake is how often an empty site gains it for at least a second. Where the bound molecule stays that long, every collision is assumed to count, less any that a calculated saddle before that state turns back. Otherwise it's the collisions times the chance of its likeliest reaction that leaves its central atom there. It has a range where a product can fall back or carry that atom off, or where the whole molecule, if it ignored its neighbours, would fill most sites but leaves within a second, as the further step that uses that state up takes a second or no time. Where r²SCAN+rVV10 has a by-product leave within that second, its calculated exit is the further step, and gives no range. By our own criterion the inhibitor stays where a lone molecule takes the layer's form within 100 s at 100 Pa, and then can't return to the gas within a second. A form that loses an H to a metal, or an acidic one to a bare metallic nitride's N or a metal's adsorbed O (whose hop to the metal is assumed), stays instead unless it's over 0.2 eV uphill in free energy, with that H adsorbed or gone as H₂ at 0.1 Pa, and always where we lack the H's energy. The layer is then taken to be complete, unless heat removes one of its molecules, or takes one over the top of a scission on a metal (other than a β hydrogen's), within a second, which may only thin it, and the precursor then has no rate. Nor has it where a form that wouldn't last crosses such a top, or loses one of two fragments other than H, sooner than it returns to the gas. Otherwise, where no form stays the surface is taken to be clean, though a few molecules may still break there, and where only another form does, whose layer wasn't calculated, the precursor has no rate. A layer is full by our own cut-off on what a further molecule gains, and a missing molecule's site is as it was before the inhibitor came. Further bonds, cross-links and reactions of a molecule's leftover ligands are left out, and only a few sorts of loss were searched. A form that has given off a by-product is assumed not to return, though on a hydroxylated oxide it might, by taking a neighbouring OH's proton.", "the_inhibitor's_fate": {"Cu(111)": {"note": "These leave out its decomposition, which has no calculated rate.", "r²SCAN+rVV10": ["stays but may not fill its layer", "stays only if its by-product can't return", "doesn't stay"], "rev-vdW-DF2": ["doesn't stay", "doesn't stay", "doesn't stay"], "optB88-vdW": ["doesn't stay", "doesn't stay", "doesn't stay"]}, "HfO₂": {"r²SCAN+rVV10": ["thins or decomposes", "thins or decomposes", "thins or decomposes"], "rev-vdW-DF2": ["thins or decomposes", "thins or decomposes", "thins or decomposes"], "optB88-vdW": ["thins or decomposes", "thins or decomposes", "thins or decomposes"], "HSE06-D3(BJ)": ["thins or decomposes", "thins or decomposes", "thins or decomposes"], "ωB97M-V": ["reacts too slowly to stay", "thins or decomposes", "thins or decomposes"]}}, "log10_of_the_precursor's_uptake_on_Cu(111)_over_that_on_HfO₂": {"without the inhibitor": {"r²SCAN+rVV10": [-1.2, "-2.5 to -1.4", "-4.4 to -2.4"], "rev-vdW-DF2": [-7.6, -7.7, "-8.5 to -7.0"], "optB88-vdW": ["-5.4 to -4.4", -6.0, "-7.3 to -5.5"], "spread": [6.4, 6.3, 4.6]}}, "at_250_C": {"the inhibitor": "By r²SCAN+rVV10, on Cu(111) the inhibitor stays only if its by-product can't return, and on HfO₂ it thins or decomposes. On Cu(111) the layer's form lasts only if the H that it loses is carried off. On Cu(111) H₂O removes a better-held molecule of the layer in about 10^-1 s (C₆H₆N* + H₂O → aniline + OH*, +0.2 eV), which may only thin it, as it's crowded. What that leaves can differ from the calculated gap. On Cu(111) the full layer's free energy is about 1.7 eV a cell above that of the clean face, with its by-product at 0.1 Pa, so it may not fill. On Cu(111) no rate is given for the layer's loss by heat. On HfO₂ heat removes a better-held molecule of the layer in very roughly 10^-5 s (C₆H₆N* + H* → aniline, +1.1 eV). What that leaves can differ from the calculated gap. On HfO₂ H₂O removes a better-held molecule of the layer in very roughly 10^-4 s (C₆H₆N* + H₂O → aniline + OH*, -0.2 eV). What that leaves can differ from the calculated gap. By rev-vdW-DF2 and optB88-vdW, on Cu(111) it doesn't stay.", "without the inhibitor": "By r²SCAN+rVV10, on Cu(111) the precursor is taken up by reacting (HfCp(OMe)₃ → Hf(OMe)₃* + C₅H₅*), at about 10^2 s⁻¹, or at about 10^3 s⁻¹ if the product of another path (HfCp(OMe)₃ → Hf(C₅H₅)(OMe)₂* + OMe*), which can fall back, is used up at once. On HfO₂ the precursor binds by 2.9 eV and stays, and is assumed to be taken up at every collision, which is an upper limit, as any barrier on its way in is left out. Its calculated uptake is at least tenfold faster on HfO₂ by all 3 methods. It's over 1 s⁻¹ on both by r²SCAN+rVV10."}}, "run_times": {"about": "Measured hours of all the calculations that this pair draws on, most of which other records share. A card is a GPU.", "programs": ["dft", "dft", "PET-MAD-S 1.6.0", "dft-python", "simple-dftd3 1.7"], "r²SCAN+rVV10": {"core_hours": 2856.15}, "rev-vdW-DF2": {"core_hours": 289.24}, "optB88-vdW": {"core_hours": 273.59}, "HSE06-D3(BJ)": {"core_hours": 310.63, "card_hours": 0.15}, "ωB97M-V": {"core_hours": 640.26, "card_hours": 0.32}, "searches, and other runs": {"core_hours": 1336.53, "card_hours": 0.39}}}